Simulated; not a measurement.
{"formula": "CaInIrO6", "space_group": "P-31c", "property": "plasma frequency and Fermi velocity", "method": {"name": "r²SCAN", "program": "The DFT code and BoltzTraP2 26.3.1", "known_error": "In our tests on 28 metals, its plasma frequencies missed the measured ones by 13% in the median and were mostly too high, most of all in the magnets Fe and FeSn, at 1.7 and 2.6 times the measured."}, "notes": ["BoltzTraP2 interpolated the bands from 776 irreducible k-points. The sums over the Fermi surface are at 300 K, without spin–orbit coupling. The plasma frequency is Drude's, unscreened. All electrons are taken to have one mean free path λ, which isn't calculated. Correlations that make electrons heavier are left out.", "These are the figures of the magnetic order that is given, and can change much with that order.", "The remaining notes are on the crystal's structure and ground state.", "Without a U, r²SCAN can turn an insulating oxide or halide with moments into a metal.", "The magnetic orders were compared without spin–orbit coupling, which is strong on Ir, and can change which is lowest.", "r²SCAN can give a metal moments that are too large, or that the real one lacks, and can choose the wrong order."], "caution": "The crystal's structure or ground state is in some doubt; see the notes after the results.", "values": {"plasma_frequency_eV": 1.39, "rms_fermi_velocity_1e5_m_per_s": 1.64, "resistivity_times_mean_free_path_1e-16_ohm_m2": 45.1, "lowest_plasma_frequency_eV": 1.12, "highest_plasma_frequency_eV": 1.5, "resistivity_times_mean_free_path_along_best_axis_1e-16_ohm_m2": 40.8, "resistivity_times_mean_free_path_along_worst_axis_1e-16_ohm_m2": 57.0, "spin_polarisation_of_current_percent": 94}, "structure": {"cell": {"a": 5.391, "c": 9.562}, "sites": [["Ca", "2b", 0, 0, 0], ["In", "2c", "1/3", "2/3", 0.25], ["Ir", "2d", "2/3", "1/3", 0.25], ["O", "12i", 0.0361, 0.3825, 0.638]], "relaxed_in": "r²SCAN", "starting_structure": "a calculated one from the Alexandria database"}, "ground_state": {"method": "r²SCAN", "program": "dft", "energy_above_hull_meV_per_atom": 120, "magnetic_order": "ferromagnetic"}, "notes_on_the_results": {"notes": ["The plasma frequency is 1.50 eV in the ab plane and 1.12 along c, with a root mean square of 1.39.", "The resistivity times λ is 40.8 × 10⁻¹⁶ Ω m² in the ab plane and 57.0 along c, with a harmonic mean of 45.1.", "The mean plasma frequency is 1.36 eV for the majority spin and 0.24 eV for the minority spin, which add in squares. In these sums the two spins have 0.36 and 0.01 states per eV and atom, with root-mean-square velocities of 1.63 and 2.20 × 10⁵ m/s. With one relaxation time, the current's spin polarisation is 94%, in favour of the majority spin.", "The remaining notes are on the crystal's structure and ground state.", "The Ir ions lie on a symmetry axis and, by a rough count from the net moment, may have their d level partly filled. Uniform strains that split it led to no clearly lower state, but no run started from a Jahn–Teller distortion that alternates from ion to ion. So r²SCAN could have missed a gap that needs such a distortion, or an order of the orbitals or charges."]}, "run_times": {"this_property": ["r²SCAN single point with band energies, 8 runs (18 atoms, 600 k-points, spin-polarised): from 26 s (bands at 50 k-points) to 61 s (bands at 320 k-points) on 16 vCPUs (AMD EPYC), summing to 5.8 min.", "BoltzTraP2, band interpolation and Boltzmann transport, 4 runs (18 atoms, 8 bands): from 3 s (112 irreducible k-points) to 5 s (776 irreducible k-points) on 4 vCPUs (AMD EPYC), summing to 15 s.", "Together these used 95 vCPU-minutes."]}}